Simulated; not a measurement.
{"formula": "SrHgSiS4", "space_group": "Ama2", "property": "effective masses", "method": {"name": "r²SCAN+rVV10 without spin–orbit coupling or phonons, as the bare bands' conductivity masses, averaged over each edge's carriers at 300 K", "program": "The DFT code and BoltzTraP2 26.3.1", "known_error": "In our tests against HSE06 with spin–orbit coupling, r²SCAN's mean masses were 8% off for the electrons of 12 semiconductors and 13% off for the holes of nine, which were mostly too light."}, "notes": ["A carrier's mass is the harmonic mean over directions.", "The distance to the next band is the least at one k-point, among the states within 0.1 eV of the edge.", "Coordinates of k are in the reciprocal axes of the conventional cell.", "The remaining notes are on the crystal's structure and ground state.", "The gap in r²SCAN+rVV10 is typically 20 to 30% too narrow, by our tests."], "values": {"electron_mass_mₑ": 1.4, "electron_masses_by_direction_mₑ": {"along c": 0.68, "along b": 2.2, "along a": 7.1}, "electron_density_of_states_mass_mₑ": 2.7, "effective_density_of_conduction_states_at_300_K_per_cm3": 1.1e+20, "conduction_bottom_at": "zone-boundary point k = (0, 0.5, 0.5)", "distance_to_the_next_conduction_band_eV": 0.28, "hole_mass_mₑ": 0.69, "hole_masses_by_direction_mₑ": {"along b": 0.34, "along c": 0.95, "along a": 2.8}, "hole_density_of_states_mass_mₑ": 0.92, "effective_density_of_valence_states_at_300_K_per_cm3": 2.2e+19, "valence_top_at": "zone-boundary point k = (0, 1, 0)", "distance_to_the_next_valence_band_eV": 0.07}, "structure": {"cell": {"a": 10.273, "b": 10.185, "c": 6.376}, "sites": [["Sr", "4a", 0, 0, 0], ["Hg", "4b", 0.25, 0.1717, 0.4449], ["Si", "4b", 0.25, 0.2846, 0.9836], ["S", "4b", 0.25, 0.1023, 0.8097], ["S", "4b", 0.25, 0.4338, 0.7549], ["S", "8c", 0.0828, 0.2776, 0.1825]], "relaxed_in": "r²SCAN+rVV10", "starting_structure": "a calculated one, made by putting other elements into a structure from the Materials Project or the Crystallography Open Database and relaxing it with the learned potential PET-OMat"}, "ground_state": {"method": "r²SCAN+rVV10", "program": "dft", "energy_above_hull_meV_per_atom": 0, "magnetic_order": "none"}, "run_times": {"this_property": ["r²SCAN+rVV10 single point with band energies, 6 runs (14 atoms, 32 k-points): from 6 s (bands at 40 k-points) to 46 s (bands at 245 k-points) on 16 vCPUs, summing to 3.2 min.", "BoltzTraP2, band interpolation and Boltzmann transport (14 atoms, 5 bands, 621 irreducible k-points): 28 s on 4 vCPUs (AMD EPYC).", "Together these used 53 vCPU-minutes."]}}